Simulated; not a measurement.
{"formula": "Ra2SrSe3", "space_group": "P-3m1", "property": "point defect", "of": {"defect": "Ra on Sr's site"}, "method": {"name": "HSE06 supercell at one k-point, with the atoms held where r²SCAN+rVV10 left them after a search in PBEsol, and corrected for its size", "program": "VASP 6.6.1, with our DFT code for the band gap and the permittivities, and pydefect 0.10.1 for the correction", "known_error": "This sort of defect wasn't checked systematically, but donors' levels deeper than 0.1 eV were 0.3 eV from measured ones on average, and anion vacancies' 0.5 eV."}, "notes": ["Charges from +2 to −2 were calculated, in a supercell of 54 atoms whose images lie 14.0 Å apart. There, at one mean-value k-point, away from Γ, VASP relaxed 16 defect structures with PBEsol, and then, with r²SCAN+rVV10, the best at each charge that the defect held. A relaxation stops, often at its first step in the second functional, once it is predicted to gain under 4 meV more in the first or 8 meV in the second, and that gain is counted. One that runs out of steps may have up to 50 meV left. The size correction (after Kumagai and Oba) uses a static permittivity of 11.4 to 11.6 by axis.", "An electron that might trap itself beside it wasn't sought. Only the nearest neighbours are listed, so longer bonds may be left out.", "The remaining notes are on the crystal's structure and ground state.", "Nearly all the compounds of Ra from which the hull is built are copies of like elements' compounds, so a missing competing phase is likelier than usual.", "The gap in r²SCAN+rVV10 is typically 20 to 30% too narrow, by our tests.", "With spin–orbit coupling a gap in r²SCAN+rVV10 is usually too narrow, so it needn't be nearer the real one than the gap without."], "caution": "Some of these results are doubtful; see the notes after them.", "structure": {"cell": {"a": 4.67, "c": 11.512}, "sites": [["Ra", "2d", "1/3", "2/3", 0.3243], ["Sr", "1a", 0, 0, 0], ["Se", "1b", 0, 0, 0.5], ["Se", "2d", "1/3", "2/3", 0.8514]], "relaxed_in": "r²SCAN+rVV10", "starting_structure": "a guess, made by putting other elements into another crystal's structure, with its cell estimated from like compounds, by learned potentials and a fit to DFT's volumes"}, "values": {"host_band_gap_eV": 2.96, "stable_charges": [0], "transition_levels": []}, "ground_state": {"method": "r²SCAN+rVV10", "program": "our DFT code", "energy_above_hull_meV_per_atom": 22, "magnetic_order": "none"}, "notes_on_the_results": {"notes": ["VASP then ran HSE06 on one of the defect's structures and on the perfect cell, with the atoms held. Those are the states that were stable in r²SCAN or might become so, and the hybrid hasn't tested any other charge. The valence-band top is the perfect cell's highest level, moved by r²SCAN's step from its k-point to the true top, and the gap of 3.0 eV is HSE06's by our DFT code. These values leave out spin–orbit coupling, which narrows the ground state's gap by 0.14 eV.", "The defect is neutral at every Fermi level, with no level found in the gap. No positive state was found to be stable in the gap. No negative state was found to be stable in the gap.", "Counting from the valence-band top, the study from r²SCAN+rVV10's energies, in the same gap, has no level in the gap.", "At a charge of 0, it has 6 Se at 3.31 Å, where Sr had 6 Se at 3.19 Å.", "HSE06 often makes so wide a gap too narrow, by a few tenths of an eV or, in the widest, by over 2 eV, so levels may lie further from one edge or both than is given, and one just inside the true gap may be missed."]}, "run_times": {"this_property": ["Our DFT code, r²SCAN single point, 2 runs (6 atoms): 9 s (50 k-points) and 15 s (243 k-points) on 4 vCPUs (Intel Xeon).", "Our DFT code, r²SCAN single point with band energies, 3 runs (6 atoms): from 8 s (72 k-points, bands at 4 k-points) to 17 s (50 k-points, bands at 52 k-points) on 4 vCPUs (Intel Xeon), summing to 38 s.", "Our DFT code, HSE06 single point with band energies (6 atoms, 50 k-points, bands at 1 k-point): 1.7 min on 16 vCPUs (Intel Xeon).", "Our DFT code, r²SCAN DFPT Γ-point phonons, permittivity and Born charges with their ground state (6 atoms, 72 k-points, 72-point k-mesh for the field's response in a reduced basis, 400-point k-mesh for the sum of the electric susceptibility): 3.1 min on 16 vCPUs (Intel Xeon).", "pydefect, finite-size charge corrections, 14 runs: 2 to 3 s each on 4 vCPUs (AMD EPYC), summing to 37 s.", "Its runs, timed or not, include those on the perfect crystal, and the semilocal search for the defect's structures."]}}